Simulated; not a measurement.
{"formula": "Ti3NiGa2C", "space_group": "Fd-3m", "property": "relaxed structure and formation energy", "method": {"name": "r²SCAN", "program": "dft", "known_error": "On alloys and other crystals with few anions or none in our tests, it missed measured formation enthalpies by 0.05 eV per atom and volumes by 1.5% on average. Its competing phases and elements may have used any of our builds. Put on one zero, their energies agreed within 0.13 meV per atom in nine of ten, but about one magnetic run in fifty ended in another state."}, "notes": ["A learned potential took the relaxation's first steps, and DFT finished it. No distortion of lower symmetry was looked for, except any that an order of spins or orbitals brings, so the crystal may be unstable against one.", "The hull is built from a list of measured and predicted phases of these elements, in the same method. Most of those were relaxed by a learned potential and then loosely by DFT, which in a few left the potential's cell as it was.", "In our tests the cohesive energies of 22 transition metals missed by 0.4 eV per atom on average, and a compound carries its elements' errors in proportion.", "The states at the Fermi level are averaged over about 0.1 eV.", "Our list of phases has no other structure of this formula, so none was compared."], "values": {"formation_energy_eV_per_atom": -0.761, "energy_above_hull_meV_per_atom": 0, "cohesive_energy_eV_per_atom": 5.33, "band_gap_eV": 0.0, "states_at_fermi_level_per_eV_per_atom": 0.76, "unenhanced_sommerfeld_coefficient_mJ_per_K2_per_mol_of_atoms": 1.78, "density_g_per_cm3": 6.43, "volume_Å3_per_atom": 13.05, "magnetic_order": "none", "dimensions_of_bonding": 3, "is_polar": false, "nearest_neighbours_Å": {"Ti–C": 2.14, "Ni–Ga": 2.46}, "neighbours": {"Ti": "2 C at 2.14 Å (139° apart), 4 Ga (2 at 2.68 and 2 at 2.89 Å), 2 Ni at 2.90 Å and 8 Ti (4 at 2.99 and 4 at 3.07 Å)", "Ni": "6 Ga at 2.46 Å and 6 Ti at 2.90 Å [icosahedron]", "Ga": "3 Ni at 2.46 Å, 6 Ti (3 at 2.68 and 3 at 2.89 Å) and 3 Ga at 2.70 Å [icosahedron]", "C": "6 Ti at 2.14 Å [CTi₆ octahedron]"}, "lowest_mixture_of_other_formulas": [{"formula": "Ti2GaC", "space_group": "P6_3/mmc", "share_of_atoms": 0.571, "formation_energy_eV_per_atom": -0.852, "structure_is_from": "the Materials Project"}, {"formula": "TiNiGa", "space_group": "P-62m", "share_of_atoms": 0.429, "formation_energy_eV_per_atom": -0.58, "structure_is_from": "the Materials Project"}], "energy_above_that_mixture_meV_per_atom": -25}, "structure": {"origin_choice": 2, "cell": {"a": 11.349}, "sites": [["Ti", "48f", 0.434, 0.125, 0.125], ["Ni", "16c", 0, 0, 0], ["Ga", "32e", 0.2092, 0.2092, 0.2092], ["C", "16d", 0.5, 0.5, 0.5]], "relaxed_in": "r²SCAN", "before_relaxation": {"source": "a guess, made by putting other elements into another crystal's structure, and relaxing or resizing it with learned potentials", "space_group": "Fd-3m", "origin_choice": 2, "cell": {"a": 11.35}, "sites": [["Ti", "48f", 0.434, 0.125, 0.125], ["Ni", "16c", 0, 0, 0], ["Ga", "32e", 0.2093, 0.2093, 0.2093], ["C", "16d", 0.5, 0.5, 0.5]]}}, "notes_on_the_results": {"notes": ["The formation energy is relative to ω-Ti (lower in r²SCAN than its usual form), ferromagnetic fcc Ni, α-Ga and graphite.", "The relaxed crystal is itself among the listed phases, one built by analogy with a form of Ti₃NiAl₂C.", "No lower state came from starting with parallel or opposed spins."]}, "run_times": {"relaxation_and_ground_state": ["The learned potential PET-OMat, first guess at the structure, which DFT may not use (28 atoms): 14 s on 4 vCPUs (AMD EPYC).", "r²SCAN single point, 4 runs (28 atoms): from 17 s (5×5×5 k-mesh, light settings) to 36 s (6×6×6 k-mesh) on 4 vCPUs (Intel Xeon), summing to 1.8 min.", "r²SCAN single point, 9 runs (spin-polarised, light settings): from 14 s to 52 s (both of those: 28 atoms, 5×5×5 k-mesh) on 16 vCPUs (Intel Xeon), summing to 4.2 min.", "r²SCAN relaxation (28 atoms, 5×5×5 k-mesh, 5 steps): 22 s on 16 vCPUs (Intel Xeon).", "r²SCAN single point with band energies (28 atoms, 5×5×5 k-mesh, bands at 29 k-points): 21 s on 16 vCPUs (Intel Xeon).", "Together these used 88 vCPU-minutes."]}}